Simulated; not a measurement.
{"formula": "MgNi6Si6", "space_group": "P6/mmm", "property": "electron–phonon coupling and superconductivity", "method": {"name": "An attempt at harmonic phonons and their coupling to the electrons by linear response in r²SCAN, without spin–orbit coupling", "program": "dft", "known_error": "In our tests, several metals that have been made had an imaginary phonon in PBEsol, and of the 48 that didn't, three had one in r²SCAN."}, "values": {"electron_phonon_coupling_lambda": null, "superconducting_temperature_K": null}, "structure": {"cell": {"a": 4.856, "c": 7.593}, "sites": [["Mg", "1a", 0, 0, 0], ["Ni", "6i", 0.5, 0, 0.2505], ["Si", "2c", "1/3", "2/3", 0], ["Si", "2d", "1/3", "2/3", 0.5], ["Si", "2e", 0, 0, 0.3462]], "relaxed_in": "r²SCAN", "starting_structure": "a calculated one from the Materials Project"}, "ground_state": {"method": "r²SCAN", "program": "dft", "energy_above_hull_meV_per_atom": 65, "magnetic_order": "none"}, "notes_on_the_results": {"notes": ["No value is given. In r²SCAN it has an imaginary harmonic phonon, of 12.1i meV at Γ. The crystal may distort, or be held by its atoms' own motion, or the functional may be wrong. In that phonon, Ni has 100% of the atoms' mean square displacement. That displacement is 100% in the plane of a and b. Of the mean square motion between Ni and its nearest neighbours (Si and Ni), 10% is along the bonds and the rest across them. The run stops at the first plainly imaginary phonon, so any that it hadn't reached may be more so."]}, "run_times": {"this_property": ["r²SCAN single point, 2 runs (13 atoms): 5 s (75 k-points) and 13 s (700 k-points) on 4 vCPUs.", "r²SCAN relaxation (13 atoms, 320 k-points, 2 steps): 14 s on 16 vCPUs (Intel Xeon).", "r²SCAN DFPT electron–phonon coupling with its ground state, Boltzmann resistivity and Eliashberg equations, stopped early after an imaginary phonon (13 atoms, 144 k-points, 18-point q-mesh): 3.3 min on 60 vCPUs (AMD EPYC).", "Together these used 3.4 vCPU-hours."]}}